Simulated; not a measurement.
{"formula": "CoFeRhO4", "space_group": "P4_122", "property": "orbital make-up of the electronic states", "method": {"name": "r²SCAN+U (U = 2.3 eV on Co and 2.5 eV on Fe), with Löwdin's projections of the states", "program": "our DFT code", "known_error": "In our tests on eleven compounds of Cr to Ni, VASP's U, which acts on other orbitals than our DFT code's, gave the d states 1 to 9 points more of the valence edge, in one made the lowest empty state another band's, and moved the d states' centre up by up to 0.4 eV and the anion's p down by up to 0.6 in the five where those were compared, while another choice of orbitals often changes a share by 10 to 60% of itself."}, "notes": ["Our DFT code projects the states on free atoms' orbitals, made orthogonal by Löwdin's method, and our own script averages over energy, so counts and shares are approximate.", "A shell's centre is the mean energy of the middle 80% of its filled states, over all its element's atoms, and its marks are the means around their 10% and 90% points. Its count includes its share of the bonds, so a formally empty shell has one too.", "What a shell has below the lowest energy that is counted, as in the 2s bands of N, O and F, is left out, so its count can be short.", "Energies are from the valence-band top, and states are counted down to −12 eV. A shell may have gaps between its marks, so its centre is a mean and needn't be a level. Weight in a distant band can pull a mark far out, and the centre too.", "The U lowers the filled states of the shell that it acts on and raises the empty ones, so these figures depend on its size.", "The shares of the highest filled and the lowest empty state are means over any states that are degenerate with them. Those within 0.3 eV can differ, since a flatter band nearby can outweigh that state.", "The rest of the states lies in shells that aren't named, such as most elements' outer s, or in no orbital, as between the atoms. Most metals' empty p shells aren't projected on, so their neighbours' counts and shares take in part of that weight.", "The remaining notes are on the crystal's structure and ground state.", "In our tests on oxides, the gap in r²SCAN with a U missed measured ones by 0.5 eV on average, and was about as often too wide as too narrow.", "r²SCAN+U can choose the wrong magnetic order, or give one to a crystal that really has none."], "caution": "The crystal's structure or ground state is in some doubt; see the notes after the results.", "structure": {"cell": {"a": 5.989, "c": 8.491}, "sites": [["Co", "4c", 0.2536, 0.2536, 0.375], ["Fe", "4a", 0, 0.2468, 0], ["Rh", "4b", 0.5, 0.244, 0], ["O", "8d", 0.013, 0.2462, 0.7609], ["O", "8d", 0.2487, 0.4761, 0.9906]], "relaxed_in": "r²SCAN+U (U = 2.3 eV on Co and 2.5 eV on Fe)", "starting_structure": "a calculated one from the Open Quantum Materials Database"}, "values": {"filled_shells": {"Co 3d": {"electrons_per_atom": 7.2, "centre_eV": -3.49, "lower_mark_eV": -6.3, "upper_mark_eV": -1.3}, "Fe 3d": {"electrons_per_atom": 5.7, "centre_eV": -6.75, "lower_mark_eV": -8.2, "upper_mark_eV": -2.8}, "Rh 4d": {"electrons_per_atom": 7.3, "centre_eV": -2.41, "lower_mark_eV": -6.4, "upper_mark_eV": -0.4}, "O 2p": {"electrons_per_atom": 5.1, "centre_eV": -4.56, "lower_mark_eV": -7.0, "upper_mark_eV": -1.6}}, "shares_within_0.3_eV_of_the_valence_band_top_percent": {"Rh 4d": 64, "O 2p": 29, "Co 3d": 3, "Fe 3d": 2, "the rest": 2}, "shares_within_0.3_eV_of_the_conduction_band_bottom_percent": {"Fe 3d": 85, "O 2p": 6, "Rh 4d": 6, "the rest": 2}, "shares_of_the_highest_filled_state_percent": {"Rh 4d": 63, "O 2p": 32, "Co 3d": 2, "Fe 3d": 1, "the rest": 1}, "shares_of_the_lowest_empty_state_percent": {"Fe 3d": 85, "O 2p": 7, "Rh 4d": 5, "the rest": 3}, "other_spins_edge_below_the_valence_band_top_eV": 0.3, "other_spins_edge_above_the_conduction_band_bottom_eV": 0.25, "top_and_bottom_have_opposite_spins": false}, "ground_state": {"method": "r²SCAN+U", "program": "our DFT code", "energy_above_hull_meV_per_atom": 0, "magnetic_order": "ferrimagnetic"}, "notes_on_the_results": {"notes": ["The remaining notes are on the crystal's structure and ground state.", "The electrons with a U may settle in several states, and this is the lowest that a search found in this cell."]}, "run_times": {"this_property": ["Our DFT code, r²SCAN+U single point with density of states (28 atoms, 75 k-points, 700-point k-mesh for the density of states, spin-polarised): 2.9 min on 16 vCPUs (AMD EPYC)."]}}